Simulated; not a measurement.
{"formula": "Rb3Hg2Br5Cl2", "space_group": "I4/mmm", "property": "refractive index and optical absorption", "method": {"name": "r²SCAN+rVV10 by independent particles, moved to HSE06's gap, without excitons, local fields, phonons or spin–orbit coupling", "program": "dft", "known_error": "In our tests on 54 crystals with direct gaps over 1.2 eV, it missed the refractive index measured below the gap by 3% on average, while Abbe numbers were about a quarter too high, and absorption near the edge was often only half the measured."}, "notes": ["If p, d or f levels of Hg form a band edge, spin–orbit coupling mixes them, which can shrink the spread between polarisations."], "caution": "Some of these results are doubtful; see the notes after them.", "structure": {"cell": {"a": 5.535, "c": 26.81}, "sites": [["Rb", "2a", 0, 0, 0], ["Rb", "4e", 0, 0, 0.1799], ["Hg", "4e", 0, 0, 0.395], ["Br", "2b", 0, 0, 0.5], ["Br", "8g", 0, 0.5, 0.0968], ["Cl", "4e", 0, 0, 0.2989]], "relaxed_in": "r²SCAN+rVV10", "starting_structure": "a calculated one from the Alexandria database"}, "values": {"refractive_index_at_long_wavelengths": 1.98, "electronic_permittivity": 3.93, "refractive_index_at_589_nm": 2.19, "refractive_index_at_589_nm_by_polarisation": {"across c": 2.2, "along c": 2.19}, "birefringence_at_long_wavelengths": 0.051, "birefringence_at_589_nm": 0.014, "abbe_number": null, "onset_of_direct_absorption_at_1_per_μm_eV": 1.94, "onset_above_band_gap_eV": 1.16, "onset_of_direct_absorption_at_10_per_μm_eV": 3.66, "direct_absorption_at_589_nm_per_μm": 4.3, "efficiency_of_an_ideal_solar_cell_0.5_μm_thick_by_direct_absorption_percent": 6.7}, "ground_state": {"method": "r²SCAN+rVV10", "program": "dft", "energy_above_hull_meV_per_atom": 55, "magnetic_order": "none"}, "notes_on_the_results": {"notes": ["Every transition is moved up by 0.59 eV, which makes the least direct gap 1.93 eV, as in HSE06. The band gap in HSE06 is 0.77 eV, and without phonons nothing is absorbed between the two.", "The transition across r²SCAN+rVV10's least direct gap, at Γ, is allowed: its Kane energy 2|p|²/m is 1.03 eV, as a mean over polarisations (1.5 across c and 0.00 along c). That is summed over the 2 transitions within about 0.03 eV of the lowest.", "Some polarisation reaches 1 per μm at 1.93 eV, and at 2.19 eV all of them do, a spread of 0.27 eV. By axis, it is first reached at 1.93 eV across c and 2.19 eV along c.", "Up to 9 eV, the mean ε₂, smoothed by 0.1 eV, has peaks of 1.5 at 2.5 eV, 3.9 at 4.1 eV and 2.1 at 6.6 eV.", "Light of 589 nm lies above the direct gap, so the index there is the real part of a complex one, which we haven't tested and which can change fast with the wavelength. The mean index doesn't rise from 656 nm to 486, where it is 2.24 and 2.10, so it has no Abbe number.", "Sunlight (AM1.5G) offers 56.1 mA/cm² above the band gap of 0.77 eV, of which a film 500 nm thick on a mirror, with no reflection at its front, absorbs 15.9 by direct transitions. With only the radiative loss of a perfect absorber with that gap, a film's efficiency would be 6.7%. With so indirect a gap a real film also absorbs with a phonon's help, as silicon does, and could be far more efficient.", "Spin–orbit coupling, which is left out, narrows the least direct gap by 0.18 eV, and may move the onsets by as much. The absorption at 589 nm could then be much stronger.", "The onsets share the error of HSE06's gap. In our tests on 27 semiconductors to which it gave under 1 eV, HSE06 missed the measured gap by 0.2 eV on average.", "The remaining notes are on the crystal's structure and ground state.", "In r²SCAN+rVV10, a gap as narrow as this crystal's is often half the real one, or less."]}, "run_times": {"this_property": ["HSE06 single point with band energies (12 atoms, 49 k-points, bands at 5 k-points): 49 s on 16 vCPUs (Intel Xeon).", "r²SCAN+rVV10 single point with independent-particle optics (12 atoms, 100 k-points, 50-point k-mesh for the optics, 129 bands, k·p interpolation between the k-points): 65 s on 4 vCPUs (Intel Xeon).", "r²SCAN+rVV10 single point with independent-particle optics (12 atoms, 100 k-points, 1 k-point for the optics, 21 empty bands): 41 s on 4 vCPUs (Intel Xeon).", "Together these used 20 vCPU-minutes."]}}